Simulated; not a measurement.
{"formula": "Zr4C2Te", "space_group": "R-3m", "property": "optical response and colour of a metal", "method": {"name": "r²SCAN", "program": "dft", "known_error": "In our tests on 21 metals, its reflectance near 633 nm missed the measured one by 4 percentage points in the median, but by 19 to 28 in copper, TiN and AuAl₂, and in an earlier test by 38 in VN."}, "notes": ["The spectrum is that of independent particles, without local fields or spin–orbit coupling. The free electrons' damping isn't calculated, but taken as 0.1 eV. The transitions between bands are smeared by 0.1 eV, and their lifetimes, which would smooth peaks and dips, are left out.", "A reflectance is a flat surface's at normal incidence, and the colour is that of its mirror reflection in daylight. They and ε are means over polarisations. The film is free-standing and has that mean ε, and the sunlight is AM1.5G. The sphere is far smaller than the wavelength, and a value for a range is a mean over photon energy. The dip is the lowest clear local minimum from 390 to 750 nm, and its place is only rough.", "These are the figures of the magnetic order that is given, and can change much with that order. The plasma energy and colour can be far off if the moments are false.", "The lowest plasmon is taken as the first energy at which ε₁ rises through zero with an ε₂ under 2, or under 5 if that zero is sharp. The strongest peak of energy loss can lie far higher. Over 8 eV ε₁ often grazes zero, so the plasmon can be many eV wide, and another zero could have counted. Its energy hasn't been tested against measurement."], "caution": "The crystal's structure or ground state is in some doubt; see the notes after the results.", "values": {"unscreened_plasma_energy_of_free_electrons_eV": 2.54, "least_unscreened_plasma_energy_over_polarisations_eV": 1.29, "polarisation_of_plasmon_and_onset": "across c", "lowest_plasmon_eV": 18.31, "interband_onset_eV": null, "reflectance_percent": {"450 nm": 34, "550 nm": 37, "633 nm": 45, "650 nm": 47}, "permittivity_at_633_nm": {"ε1": -0.07, "ε2": 12}, "dip_in_reflectance": {"wavelength_nm": 470, "reflectance_percent": 33}, "interband_ε2": {"0.5 eV": 16, "0.75 eV": 39, "1 eV": 39, "1.25 eV": 34, "1.5 eV": 23, "2 eV": 12, "3 eV": 10, "5 eV": 11}, "plasmonic_quality_−ε1/ε2_at_633_nm": 0.01, "colour_CIELAB": {"L*": 68, "a*": 6, "b*": 6, "C*": 8}, "sunlight_absorbed_by_an_opaque_piece_percent": 50, "daylight_through_a_10_nm_film_percent": 41, "width_of_hyperbolic_range_eV": 0.03, "absorption_of_a_small_sphere_in_water_um2_per_um3": {"400 to 700 nm": 16, "700 to 1350 nm": 5.8}, "mean_interband_ε2_from_800_to_2500_nm": 33}, "structure": {"cell": {"a": 3.464, "c": 36.342}, "sites": [["Zr", "6c", 0, 0, 0.1277], ["Zr", "6c", 0, 0, 0.2724], ["C", "6c", 0, 0, 0.4263], ["Te", "3a", 0, 0, 0]], "relaxed_in": "r²SCAN", "starting_structure": "a guess, made by putting other elements into a known structure and scaling its cell"}, "ground_state": {"method": "r²SCAN", "program": "dft", "energy_above_hull_meV_per_atom": 104, "magnetic_order": "ferromagnetic", "kind_of_order_is_decided_in_this_method": false}, "notes_on_the_results": {"notes": ["The free electrons' plasma energy is 2.54 eV (3.0 across c and 1.3 along c). The plasmon is given for light polarised across c, where the crystal conducts best. That polarisation's ε₁ first rises through zero at 0.40 eV, but with an ε₂ of 21 that is too damped to count as a plasmon. The lowest zero that is sharp, or has little loss, is the plasmon at 18.31 eV.", "Up to 8 eV, the mean ε₂ of the transitions between bands has local peaks of 41 at 0.9 eV and 15 at 3.9 eV. For light polarised across c, the ε₂ of the transitions between bands is already over 1 at 0.3 eV, the lowest energy that is looked at, so no onset is given. A clear window, in which it stays under 1 just above the plasmon, is looked for only where the plasmon lies under 5 eV.", "At 633 nm, by axis, ε is 0.47 + 11i across c and −1.2 + 15i along c. Depending on the polarisation, it reflects 43% across c and 50% along c, a contrast of 7 points.", "Between 0.5 and 5 eV, a small sphere of it in water absorbs with its most prominent peak at 2.21 eV, where its cross-section for each volume is 18 μm² per μm³ and ε is 2.5 + 9.4i for the polarisation that absorbs most. By 5 eV that cross-section has risen further, to 44. The sphere's plasmon needs ε₁ near −3.5 and a small ε₂.", "From 6.74 eV to 7.34 eV, ε₁ is negative for one polarisation and positive for another, and that is the widest of several such stretches. But to count as hyperbolic it has to be larger in size than ε₂ in both, and no such range is 0.05 eV wide. Within that stretch it comes nearest at 7.20 eV, where ε is 0.15 + 6.6i across c and −2.4 + 6.7i along c.", "The remaining notes are on the crystal's structure and ground state.", "The magnetic order is undecided, since a rougher run with opposed spins, which are slight within the atomic spheres, ended near or below parallel spins and wasn't followed up. DFT often gives a metal weak moments that the real one lacks, so this one's may not be real."]}, "run_times": {"this_property": ["r²SCAN single point with independent-particle optics (7 atoms, 784 k-points, 95 bands, k·p interpolation between the k-points, spin-polarised): 85 s on 4 vCPUs (AMD EPYC)."]}}